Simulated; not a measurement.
{"series": "Core levels of the products of the adsorption of the hydrides of group 15 on bare β-Si₃N₄(0001)", "what_changes": "the element", "about": "These values are gathered from the members' own records, and the series may have further members that aren't given here. A pair of members is compared in the methods that have both. The methods disagree on it if two put it in opposite orders, each by more than any stated margin, and it's otherwise too close to tell if one is within that margin. Signs are counted likewise. A percentage is null where the mean size is within the margin. Agreement between methods doesn't show that they're right.", "quantities": [{"quantity": "shift of the named atom's line from the free molecule's, in eV", "methods_and_checks": ["Plane-wave PAW DFT in VASP 6.6.1, as the difference of total energies with and without a core hole, corrected on a surface for the hole's periodic images. Each functional takes the same structure, which r²SCAN+rVV10 in our DFT code relaxed, mostly from a learned potential's proposal. Each element's binding energies are tied to one measured line, so the functionals' agreement on their size shows little, and it's their changes between members that test them. The runs have a frozen core, and on our test molecules r²SCAN's 2p shifts of Al, Si, P and S were on average 6 to 7% larger than all-electron PySCF's, by up to 0.6 eV, and some metals' were off by as large a share or more. A small shift whose initial- and final-state parts nearly cancel can be off by a larger one. A member with unlike atoms of an element gives the sort that its note names. Unless the quantity names an element, that atom can be of another element from one member to the next, as the one that binds comes first. Outside metals each face has its own zero, its vacuum level, so a change of binding energy between faces includes that of their potentials, and spectra wouldn't show it as it stands. Members can differ in their site and coverage, and their own records have the known errors."], "members": [{"member": "PH3", "note": "2p3/2 of P in PH2, bonded to 2 H, and to Si of the surface; counted from free PH3's P bonded to 3 H; its sort is unchecked against measurements", "r²SCAN": -2.1, "HSE06": -2.09, "PBEsol": -2.03}, {"member": "AsH3", "note": "3d5/2 of As in AsH, bonded to H, and to N and Si of the surface; counted from free AsH3's As bonded to 3 H; its sort is unchecked against measurements", "r²SCAN": -1.24, "HSE06": -1.16, "PBEsol": -1.19}], "agreement": {"margin": 0.1, "all methods": {"on_each_member's_sign": {"agree": 2, "disagree": 0}, "on_each_pair's_order": {"agree": 1, "disagree": 0}}, "HSE06 against r²SCAN": {"on_each_member's_sign": {"agree": 2, "disagree": 0}, "on_each_pair's_order": {"agree": 1, "disagree": 0}, "mean_difference": 0.045, "mean_absolute_difference_as_percent_of_the_mean_size": 2.7, "mean_absolute_difference_in_changes_between_members_as_percent_of_their_mean_size": 8.1}, "PBEsol against r²SCAN": {"on_each_member's_sign": {"agree": 2, "disagree": 0}, "on_each_pair's_order": {"agree": 1, "disagree": 0}, "mean_difference": 0.06, "mean_absolute_difference_as_percent_of_the_mean_size": 3.6, "mean_absolute_difference_in_changes_between_members_as_percent_of_their_mean_size": 2.3}}}, {"quantity": "shift from the substrate's own line, of a surface atom that the species has changed, in eV", "methods_and_checks": ["Plane-wave PAW DFT in VASP 6.6.1, as the difference of total energies with and without a core hole, corrected on a surface for the hole's periodic images. Each functional takes the same structure, which r²SCAN+rVV10 in our DFT code relaxed, mostly from a learned potential's proposal. Each element's binding energies are tied to one measured line, so the functionals' agreement on their size shows little, and it's their changes between members that test them. The runs have a frozen core, and on our test molecules r²SCAN's 2p shifts of Al, Si, P and S were on average 6 to 7% larger than all-electron PySCF's, by up to 0.6 eV, and some metals' were off by as large a share or more. A small shift whose initial- and final-state parts nearly cancel can be off by a larger one. A member with unlike atoms of an element gives the sort that its note names. Unless the quantity names an element, that atom can be of another element from one member to the next, as the one that binds comes first. Outside metals each face has its own zero, its vacuum level, so a change of binding energy between faces includes that of their potentials, and spectra wouldn't show it as it stands. Members can differ in their site and coverage, and their own records have the known errors."], "members": [{"member": "PH3", "note": "2p3/2 of surface Si bonded to 3 N, and to P of the species; its sort is unchecked against measurements", "r²SCAN": -0.79, "HSE06": -0.77, "PBEsol": -0.71}, {"member": "AsH3", "note": "2p3/2 of surface Si bonded to 3 N, and to As of the species; its sort is unchecked against measurements", "r²SCAN": -0.2, "HSE06": -0.17, "PBEsol": -0.15}], "agreement": {"margin": 0.1, "all methods": {"on_each_member's_sign": {"agree": 2, "disagree": 0}, "on_each_pair's_order": {"agree": 1, "disagree": 0}}, "HSE06 against r²SCAN": {"on_each_member's_sign": {"agree": 2, "disagree": 0}, "on_each_pair's_order": {"agree": 1, "disagree": 0}, "mean_difference": 0.025, "mean_absolute_difference_as_percent_of_the_mean_size": 5.1, "mean_absolute_difference_in_changes_between_members_as_percent_of_their_mean_size": 1.7}, "PBEsol against r²SCAN": {"on_each_member's_sign": {"agree": 2, "disagree": 0}, "on_each_pair's_order": {"agree": 1, "disagree": 0}, "mean_difference": 0.065, "mean_absolute_difference_as_percent_of_the_mean_size": 13.1, "mean_absolute_difference_in_changes_between_members_as_percent_of_their_mean_size": 5.1}}}]}